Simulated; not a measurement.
{"film": "amorphous silicon oxycarbide with 9% C and no H", "gas": "CO", "method": "Plane-wave PAW DFT in VASP 6.6.1, at Γ, in fixed periodic cells with one neutral molecule or atom of the gas. The learned potential PET-MAD-S 1.6, with D3, proposed the sites and paths, and chose the optimiser's steps. Any structure here was then relaxed on r²SCAN+rVV10's own forces, with a cutoff of 400 eV and VASP's standard PAW datasets for most non-metals. Those settings also gave the vibrations, and leave multiple bonds such as N₂'s about 1% too long. Energies are single points at those structures, with more accurate datasets and a cutoff of 600 eV, in r²SCAN+rVV10, rev-vdW-DF2, PBE0-D3(BJ) and r²SCAN. The last lacks long-range dispersion, and any of them may prefer another site or path than the first's. Spin is assumed to be absent. Energies have no zero-point or thermal term, unless they say so.", "cells": "The film is modelled by 5 periodic cells, with no surface, which were chosen from 12 for a low energy and a wide gap. Each was built from chosen groups, with no dangling bond, by Wooten, Winer and Weaire's bond switching on our own rough springs, at a chosen 2.3 g/cm³, so its chemistry is assumed, and a deposited film has more defects. The learned potential PET-MAD-S 1.6 then relaxed each, with or without a brief anneal, and kept whichever of 50 or more local disturbances lowered it, and r²SCAN+rVV10 relaxed it to zero stress. This case tried 5 of them, with their atoms relaxed again in VASP.", "check_against_measurements": "This case has no verdict of its own. r²SCAN+rVV10's medians, with zero-point energy, were compared with measurements by marks that were set beforehand. Plain, melt-quenched amorphous SiO₂ passes, against silica glass. For He, Ne, H₂, O₂, Ar and N₂ the barriers to diffusion are off by 0.11 eV (14%) on average, and the permeabilities, at 200 to 1,000 °C, by a factor of 5. With Kr too, the permeabilities' activation energies are off by 0.16 eV (19%). Ar's barriers are too high, and O₂'s and N₂'s too low. SiO₂ of ordinary density that was built by bond switching is too open: its permeabilities are about 30 times too high, and their activation energies just miss their mark of 25%. A looser set of four barriers to diffusion, whose real films may differ from these cells, is off by 44%, and misses its mark of 35%. He's in amorphous ZrSiO₄ is within 1%, and water's is too low by under 10% in SiO₂ and by about a quarter in porous SiCOH, but H₂'s in hydrogenated carbon is six times too high. Against membranes that probably have pores or defects, with no mark, the activation energies of He and H₂ in SiC:H are six to eight times too high, and in the most methylated SiCOH, He's is about 20% too high and CO₂'s a third of the measured one. So a deposited film may pass a gas far more easily than these cells do.", "known_errors": "These are of the barrier to permeation in r²SCAN+rVV10, with percentages of the values' mean size. A case's cells scatter by 0.42 eV (37%) on average, as a standard deviation, so a median of five is itself rough. In cells of 22 films, nearly all of light elements, eight k-points or single points in a second code (our DFT code) each moved it by under 0.01 eV (under 1%) on average. Relaxing at the final settings moved it by 0.02 eV (1%), mostly through one cell that fell by a fifth. In the learned potential, eight copies of the cell with one molecule lowered it by 0.04 eV (3%) on average, and by up to 0.12 eV, in the 20 that converged. A harder search from another seed gave the same value, to 0.03 eV, in 24 of 28 cells, a lower one in two, a higher one in one, and no path in one. ", "film_alone": {"atoms_in_a_cell": {"Si": 42, "C": 10, "O": 64}, "density_g_per_cm3": 2.39, "median_gap_at_Γ_eV": {"r²SCAN+rVV10": 5.06, "rev-vdW-DF2": 4.44, "PBE0-D3(BJ)": 6.71, "r²SCAN": 5.12}}, "definitions": "A cell's path is the lowest that was found on which the gas can go on without end, in any one direction, through the periodic film. A window is a narrow place between two voids, and a top is a maximum of the energy along a path. The barrier to permeation is the highest top's energy minus the free gas's, and is negative where the whole path lies below that. The barrier to diffusion is that top's energy minus the cell's lowest site's, for a gas that has come to equilibrium among the sites. The gas has to stay whole, with no new covalent bond, though it may bind to a metal's ion, and H₂O, NH₃, HF and H₂ to any cation. Nothing here includes pinholes, cracks, grain boundaries, pores wider than a cell or transport after a reaction, any of which can carry far more in a real film. The potential searched the windows, dropping any hop in which the gas reacts, and it alone shows that a path joins up. DFT converged those of its tops that could be the highest, and their rivals, and then relaxed to both sides of the highest. A ring is a loop of the film's bonds at that top. The gas is followed in straight lines from the top to the minima on both sides, and may cross the smallest ring well before or after the top, which counts only if that ring is still whole. A larger ring is also named if one was found around the gas at the top. A top's lowest vibration is taken for the one along the path, and is left out. The gas's vibrations are harmonic, with the film held. One whose force constant is negative or under 0.05 eV/Å² is listed as soft, and is raised to that wherever it's used. The film's strain energy is that of its atoms as they stand, with the gas taken away, minus the relaxed film's. Two of the film's atoms count as bonded up to 0.33 Å beyond their covalent radii's sum, but not a metal to a metal, Si or Ge, nor two cations that only share an edge. A bond is listed as broken or made only if their distance also changes by more than 0.5 Å.", "cells_with_a_value": 5, "doubts": ["Some of these results are doubtful; see the notes after them."], "median_barrier_to_permeation_eV": {"r²SCAN+rVV10": 0.48, "rev-vdW-DF2": 0.64, "PBE0-D3(BJ)": 0.49, "r²SCAN": 0.73}, "methods_with_dispersion_agree_on_that": {"on_the_sign": true, "spread_eV": 0.16, "as_a_percent_of_r²SCAN+rVV10's": 33}, "median_barrier_to_diffusion_eV": {"r²SCAN+rVV10": 0.82, "rev-vdW-DF2": 0.98, "PBE0-D3(BJ)": 0.84, "r²SCAN": 0.85}, "r²SCAN+rVV10's_medians_with_the_gas's_zero-point_energy_eV": {"permeation": 0.53, "diffusion": 0.85}, "rough_permeability": {"about": "By transition-state theory at each cell's highest top alone: (kT/h) × (q_top/q_gas) × exp(−E/kT) × L²/(3V) ÷ RT. E is the barrier to permeation with no zero-point energy, L the path's repeat and V the cell's volume. q_top is the partition function of the gas's vibrations there, less the lowest, and q_gas the free ideal gas's in a unit volume, both from the bottoms of their wells. Every method takes r²SCAN+rVV10's vibrations. For a dilute gas, the flux through a film is this times the difference in pressure, divided by the thickness. It leaves out other paths and tops, tunnelling, the film's own motion and any change in the film on heating. It's therefore uncertain by a power of ten at best, and by many where the barrier is high, the film is cold or the cells differ.", "median_log10_of_mol_per_m_s_Pa": {"25 °C": {"r²SCAN+rVV10": -24.4, "rev-vdW-DF2": -27.2, "PBE0-D3(BJ)": -24.6, "r²SCAN": -28.6}, "200 °C": {"r²SCAN+rVV10": -21.1, "rev-vdW-DF2": -22.8, "PBE0-D3(BJ)": -21.2, "r²SCAN": -23.7}, "400 °C": {"r²SCAN+rVV10": -19.3, "rev-vdW-DF2": -20.5, "PBE0-D3(BJ)": -19.4, "r²SCAN": -21.2}, "900 °C": {"r²SCAN+rVV10": -17.4, "rev-vdW-DF2": -18.1, "PBE0-D3(BJ)": -17.5, "r²SCAN": -18.5}}, "r²SCAN+rVV10's_in_each_cell": {"25 °C": [-59.4, -13.0, -19.6, -27.7, -24.4], "200 °C": [-43.4, -13.6, -18.0, -23.2, -21.1], "400 °C": [-35.3, -13.8, -17.2, -20.9, -19.3], "900 °C": [-26.9, -13.9, -16.2, -18.5, -17.4]}}, "by_cell": {"cell 1": {"search": "The potential tried 71 windows and relaxed 16 hops among 29 sites, in 16,255 force calls. The path repeats after 11.7 Å. DFT was run at 1 of its 4 tops, and at 1 of rival paths.", "highest_top": {"energy_above_the_free_gas_eV": {"r²SCAN+rVV10": 2.5, "rev-vdW-DF2": 2.6, "PBE0-D3(BJ)": 2.56, "r²SCAN": 2.82}, "r²SCAN+rVV10": {"zero-point_energy_above_the_free_gas's_eV": 0.07, "gas's_wavenumbers_per_cm": [260, 290, 330, 400, 2070], "gas's_bonds_Å": [1.148], "nearest_contacts_Å": "C···O 2.30, C···O 2.31, C···O 2.38, O···O 2.39, O···O 2.63, O···Si 2.80", "gas's_Bader_charge": -0.08, "from_its_centre_to_the_untouched_film's_nearest_atom_Å": 1.78, "film's_largest_move_Å": "O 0.64", "film's_strain_energy_eV": 0.96, "film's_bonds_changed": "none", "gas's_atoms_from_its_centre_Å": "O -0.03 0.43 0.24; C 0.04 -0.57 -0.32", "film's_atoms_within_4_Å_of_that_centre": "O 0.89 0.68 -2.07; O 1.10 -1.36 1.67; O -2.13 -0.78 -1.03; O 2.58 0.20 -0.01; O -1.83 1.93 0.72; Si -0.41 -1.48 2.29; Si 2.22 1.12 -1.27; C -2.25 -0.91 1.68; Si 2.57 -0.83 1.21; Si -0.17 1.70 -2.72; Si -2.70 0.91 1.60; Si -2.90 -1.65 0.14; O 2.12 2.63 -0.78; Si -2.72 0.21 -2.20; O -1.46 0.77 -3.10; Si -2.12 2.78 -0.63; O -0.25 -0.39 3.53; C -0.59 3.16 -1.57; O -0.31 -3.46 -0.96; Si 0.93 3.68 -0.59"}}, "barrier_to_diffusion_eV": {"r²SCAN+rVV10": 2.85, "rev-vdW-DF2": 2.94, "PBE0-D3(BJ)": 2.93, "r²SCAN": 2.94}, "the_step_across_that_top_in_r²SCAN+rVV10": {"gas's_move_Å": 7.5, "film's_largest_move_Å": 0.1, "smallest_ring_found_that_the_gas_passes_through": "Si₆CO₅", "top_above_the_minima_on_its_two_sides,_at_the_relaxations'_settings_eV": [2.82, 2.7]}}, "cell 2": {"search": "The potential tried 62 windows and relaxed 16 hops among 67 sites, in 12,455 force calls. The path repeats after 11.6 Å. DFT was run at 1 of its 6 tops, and at 1 of rival paths.", "highest_top": {"energy_above_the_free_gas_eV": {"r²SCAN+rVV10": -0.14, "rev-vdW-DF2": -0.08, "PBE0-D3(BJ)": -0.15, "r²SCAN": 0.05}, "r²SCAN+rVV10": {"zero-point_energy_above_the_free_gas's_eV": 0.03, "gas's_wavenumbers_per_cm": [80, 120, 130, 180, 2170], "gas's_bonds_Å": [1.137], "nearest_contacts_Å": "C···O 2.85, C···O 2.92, C···O 2.96, O···O 3.03, C···O 3.18, O···O 3.28", "gas's_Bader_charge": 0.0, "from_its_centre_to_the_untouched_film's_nearest_atom_Å": 2.84, "film's_largest_move_Å": "O 0.04", "film's_strain_energy_eV": 0.0, "film's_bonds_changed": "none", "gas's_atoms_from_its_centre_Å": "O 0.36 -0.32 0.07; C -0.48 0.43 -0.10", "film's_atoms_within_4_Å_of_that_centre": "O -0.09 1.20 2.61; O -0.67 -0.68 -2.80; O -2.45 -1.60 -0.96; O 2.68 1.08 -1.27; Si 1.52 1.11 2.81; O 0.57 2.39 -2.38; O 2.44 1.86 1.70; O 1.99 -0.44 2.91; Si -2.08 -1.42 -2.55; Si 2.13 2.46 -1.91"}}, "barrier_to_diffusion_eV": {"r²SCAN+rVV10": 0.18, "rev-vdW-DF2": 0.24, "PBE0-D3(BJ)": 0.19, "r²SCAN": 0.15}, "the_step_across_that_top_in_r²SCAN+rVV10": {"gas's_move_Å": 5.9, "film's_largest_move_Å": 0.0, "smallest_ring_found_that_the_gas_passes_through": "Si₁₂CO₁₁", "top_above_the_minima_on_its_two_sides,_at_the_relaxations'_settings_eV": [0.18, 0.11]}}, "cell 3": {"search": "The potential tried 71 windows and relaxed 27 hops among 43 sites, in 17,560 force calls. The path repeats after 11.5 Å. DFT was run at 1 of its 4 tops, and at 0 of rival paths. It found a dip beside the highest, and so searched on beyond that.", "highest_top": {"energy_above_the_free_gas_eV": {"r²SCAN+rVV10": 0.2, "rev-vdW-DF2": 0.35, "PBE0-D3(BJ)": 0.2, "r²SCAN": 0.46}, "r²SCAN+rVV10": {"it_is": "a converged saddle", "zero-point_energy_above_the_free_gas's_eV": 0.05, "gas's_wavenumbers_per_cm": [140, 170, 210, 240, 2160], "gas's_bonds_Å": [1.139], "nearest_contacts_Å": "C···O 2.55, C···O 2.68, O···O 2.70, O···O 2.91, O···O 3.06, O···Si 3.15", "gas's_Bader_charge": -0.01, "from_its_centre_to_the_untouched_film's_nearest_atom_Å": 2.43, "film's_largest_move_Å": "O 0.19", "film's_strain_energy_eV": 0.11, "film's_bonds_changed": "none", "gas's_atoms_from_its_centre_Å": "O -0.43 -0.19 0.13; C 0.57 0.26 -0.17", "film's_atoms_within_4_Å_of_that_centre": "O -0.81 1.06 -2.16; O 0.59 1.03 2.39; O 1.11 -2.32 0.74; O 0.17 -2.68 -1.56; O -2.09 1.40 1.91; Si 0.13 -3.28 -0.05; Si -0.79 1.69 2.85; O 2.58 -0.70 2.14; Si 1.81 -2.12 2.15; O -2.87 1.97 -0.51; Si -2.17 1.94 -1.99; Si -0.14 0.55 -3.57; O 1.38 -0.02 -3.39; Si 2.01 0.54 3.02; O -0.62 3.67 0.30; O 0.54 -1.94 3.17; O -1.34 -3.56 0.55"}}, "barrier_to_diffusion_eV": {"r²SCAN+rVV10": 0.53, "rev-vdW-DF2": 0.65, "PBE0-D3(BJ)": 0.53, "r²SCAN": 0.57}, "the_step_across_that_top_in_r²SCAN+rVV10": {"gas's_move_Å": 2.4, "film's_largest_move_Å": 0.2, "smallest_ring_found_that_the_gas_passes_through": "Si₉O₉", "top_above_the_minima_on_its_two_sides,_at_the_relaxations'_settings_eV": [0.01, 0.36]}}, "cell 4": {"search": "The potential tried 71 windows and relaxed 13 hops among 43 sites, in 13,634 force calls. The path repeats after 11.8 Å. DFT was run at 1 of its 4 tops, and at 0 of rival paths. It found a dip beside the highest, and so searched on beyond that.", "highest_top": {"energy_above_the_free_gas_eV": {"r²SCAN+rVV10": 0.65, "rev-vdW-DF2": 0.78, "PBE0-D3(BJ)": 0.7, "r²SCAN": 0.93}, "r²SCAN+rVV10": {"zero-point_energy_above_the_free_gas's_eV": 0.06, "gas's_wavenumbers_per_cm": [180, 230, 270, 280, 2160], "gas's_bonds_Å": [1.139], "nearest_contacts_Å": "C···O 2.52, C···O 2.54, C···O 2.66, O···O 2.73, O···O 2.74, O···O 2.75", "gas's_Bader_charge": -0.03, "from_its_centre_to_the_untouched_film's_nearest_atom_Å": 2.31, "film's_largest_move_Å": "O 0.23", "film's_strain_energy_eV": 0.22, "film's_bonds_changed": "none", "gas's_atoms_from_its_centre_Å": "O -0.15 0.31 -0.35; C 0.19 -0.41 0.46", "film's_atoms_within_4_Å_of_that_centre": "O 2.48 0.24 -0.41; O -1.83 0.44 1.71; O -0.69 -2.38 -1.08; O 1.17 -1.18 -2.25; O -2.82 0.36 -0.86; O -0.53 2.92 0.38; Si -0.38 -1.66 -2.51; Si 2.51 -1.12 -1.32; O 0.62 1.10 2.81; Si -3.05 0.79 0.66; Si -0.98 1.15 2.91; O -1.64 -0.65 -2.88; O 2.90 -2.21 -0.13; Si 3.69 0.57 0.63; O 2.99 1.64 1.68; O 1.89 3.25 -0.63; Si -3.11 -0.02 -2.41; Si -1.92 -3.38 -0.75; O -3.16 -2.35 -0.52"}}, "barrier_to_diffusion_eV": {"r²SCAN+rVV10": 1.0, "rev-vdW-DF2": 1.11, "PBE0-D3(BJ)": 1.06, "r²SCAN": 1.07}, "the_step_across_that_top_in_r²SCAN+rVV10": {"gas's_move_Å": 8.6, "film's_largest_move_Å": 0.1, "smallest_ring_found_that_the_gas_passes_through": "Si₇O₇", "top_above_the_minima_on_its_two_sides,_at_the_relaxations'_settings_eV": [0.6, 0.99]}}, "cell 5": {"search": "The potential tried 71 windows and relaxed 13 hops among 43 sites, in 13,510 force calls. The path repeats after 11.7 Å. DFT was run at 1 of its 6 tops, and at 1 of rival paths.", "highest_top": {"energy_above_the_free_gas_eV": {"r²SCAN+rVV10": 0.48, "rev-vdW-DF2": 0.64, "PBE0-D3(BJ)": 0.49, "r²SCAN": 0.73}, "r²SCAN+rVV10": {"it_is": "a converged saddle", "zero-point_energy_above_the_free_gas's_eV": 0.05, "gas's_wavenumbers_per_cm": [110, 170, 270, 280, 2150], "gas's_bonds_Å": [1.14], "nearest_contacts_Å": "C···O 2.55, C···O 2.56, O···Si 2.77, C···O 2.77, C···O 2.88, O···Si 2.97", "gas's_Bader_charge": -0.01, "from_its_centre_to_the_untouched_film's_nearest_atom_Å": 2.35, "film's_largest_move_Å": "O 0.17", "film's_strain_energy_eV": 0.16, "film's_bonds_changed": "none", "gas's_atoms_from_its_centre_Å": "O -0.14 -0.43 0.20; C 0.18 0.57 -0.27", "film's_atoms_within_4_Å_of_that_centre": "O -2.26 1.00 0.33; O 2.34 -0.81 -0.39; O 0.43 -0.94 -2.58; Si -1.83 0.96 1.90; O -0.36 1.42 2.43; Si 1.81 -1.39 -1.82; O 1.72 -0.01 2.63; O -2.15 -0.48 2.53; O 1.36 -2.92 -1.49; Si 0.60 0.74 3.54; O 1.96 2.57 1.76; Si 3.83 -0.81 0.33"}}, "barrier_to_diffusion_eV": {"r²SCAN+rVV10": 0.82, "rev-vdW-DF2": 0.98, "PBE0-D3(BJ)": 0.84, "r²SCAN": 0.85}, "the_step_across_that_top_in_r²SCAN+rVV10": {"gas's_move_Å": 5.7, "film's_largest_move_Å": 0.1, "smallest_ring_found_that_the_gas_passes_through": "Si₁₀CO₉", "top_above_the_minima_on_its_two_sides,_at_the_relaxations'_settings_eV": [0.81, 0.83]}}}, "notes_on_the_results": {"doubts": ["The gas broke up or bonded to the film in 52 of the learned potential's 770 relaxations to a site. Those runs are left out. Many starts force it into tight places, so that share isn't a likelihood. Such a reaction could hold it more tightly, or carry it through in another form. A path also has to go round any hop in which it reacts, which can make the barrier far higher."]}, "run_times": ["r²SCAN+rVV10 relaxation and vibrations of the free gas, in VASP (2 atoms): 667 s on 16 vCPUs (AMD EPYC).", "single points in r²SCAN+rVV10, then rev-vdW-DF2, then r²SCAN, then PBE0-D3(BJ), in VASP, 16 runs (2 to 118 atoms): 187 to 2,058 s each on 16 vCPUs (AMD EPYC, Intel Xeon).", "r²SCAN+rVV10 relaxation of the film alone, in VASP, 6 runs (116 atoms): 166 to 431 s each on 16 vCPUs (AMD EPYC, Intel Xeon).", "the search for sites and paths with the learned potential PET-MAD-S 1.6, 5 runs (118 atoms): 1,702 to 2,422 s each on 16 vCPUs (AMD EPYC, Intel Xeon).", "r²SCAN+rVV10 relaxation of the gas at a site, in VASP, 20 runs (118 atoms): 231 to 963 s each on 16 vCPUs (AMD EPYC, Intel Xeon).", "r²SCAN+rVV10 search for the saddle at a top, in VASP, 10 runs (118 atoms): 490 to 1,030 s each on 16 vCPUs (AMD EPYC, Intel Xeon).", "r²SCAN+rVV10 relaxations from both sides of the highest top, in VASP, 7 runs (118 atoms): 984 to 1,978 s each on 16 vCPUs (AMD EPYC, Intel Xeon).", "single points in r²SCAN+rVV10, in VASP, 10 runs (116 atoms): 193 to 410 s each on 16 vCPUs (AMD EPYC, Intel Xeon).", "r²SCAN+rVV10 vibrations of the gas in the held film, in VASP, 10 runs (118 atoms): 582 to 1,138 s each on 16 vCPUs (AMD EPYC, Intel Xeon)."]}